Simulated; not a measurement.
{"formula": "Ta5N6", "space_group": "P6_3/mcm", "property": "dilute substitutional solute", "of": {"solute": "Y", "on_the_site_of": "Ta"}, "method": {"name": "r²SCAN supercell, relaxed in a fixed cell and corrected for its strain", "program": "dft", "known_error": "In pure non-magnetic metals, plain r²SCAN missed 22 measured heats of solution by 0.13 eV on average and up to 0.5, 32 changes of volume by 0.6 Å³ and up to 3.8, with transition metals' the worst, and 18 bindings with a vacancy by 0.07 eV and up to 0.2, and all three heats at saturation were 0.3 to 0.7 eV too high; no compound was checked."}, "notes": ["One atom of Y took the place of one of Ta in a supercell of 88 atoms that repeats every 10.4 Å, and the atoms were relaxed in the fixed cell. Each of two unlike sites was calculated.", "An element's sites are numbered in the order in which the structure lists them.", "The values leave out spin–orbit coupling."], "structure": {"cell": {"a": 5.185, "c": 10.421}, "sites": [["Ta", "4d", "1/3", "2/3", 0], ["Ta", "6g", 0.3241, 0, 0.25], ["N", "12k", 0.3414, 0, 0.6214]], "relaxed_in": "r²SCAN", "starting_structure": "a measured one from the Crystallography Open Database"}, "values": {"replaces": "Ta", "site": ["Ta", "4d", "1/3", "2/3", 0], "heat_of_solution_from_its_element_eV": -3.04, "chemical_potential_of_the_replaced_atom_for_that_heat_from_its_element_eV": -1.7, "heat_of_solution_at_saturation_eV": 0.46, "change_of_volume_Å3_per_solute_atom": 6.3}, "ground_state": {"method": "r²SCAN", "program": "dft", "energy_above_hull_meV_per_atom": 18, "magnetic_order": "none"}, "notes_on_the_results": {"notes": ["Its heat of solution on Ta1 is −3.04 eV, counted from hcp Y (space group P6_3/mmc, ferromagnetic in r²SCAN, unlike the real metal; the moments lower that metal by about 40 meV per Y atom), so dissolving it gives off heat. By these energies the host can't form from its gas at 1000 K and 1 bar, so that is in the growth that needs the least of it, with a chemical potential, counted from the element at 0 K, of −1.70 eV for Ta, in equilibrium with solid TaN from the Materials Project and solid Ta₃N₅ from the Materials Project. The heat would be −1.81 eV on Ta2. At saturation the heat on Ta1 is 0.46 eV, with chemical potentials, counted from the elements at 0 K, of −3.50 eV for Y and −1.70 eV for Ta, in equilibrium with solid TaN from the Materials Project, solid Ta₃N₅ from the Materials Project and solid YTa₂N₄ from OQMD. That heat depends on how stable solid YTa₂N₄ really is, for which only a predicted structure was used. The higher the heat at saturation, the less dissolves there. The other elements' sites weren't calculated, and may be cheaper.", "With the Y on Ta1, relaxing moves the nearest atoms: 6 N by 0.11 Å outwards. The Y stays on the site, and as nearest neighbours has 6 N at 2.24 Å. By the cell's stress and the host's bulk modulus, each atom of Y would swell the crystal by 6.3 Å³, or 57% of a mean atom's volume. For the fixed cell's strain, 0.03 eV has been taken off its energy there. This state has no moments, and no run started with one on the solute.", "On Ta2 the Y would change the volume by +5.8 Å³, and has 6 N at 2.28 to 2.32 Å.", "No site between the atoms was calculated. Each cell was relaxed again after the Y had been pushed 0.3 Å off its place, so that no symmetry could hold it. That gained no more than 0.02 eV. A lower form may still have been missed. Zero-point motion and the entropy of vibrations are left out."]}, "run_times": {"this_property": ["Choice of a supercell: 2 s on 16 vCPUs (Intel Xeon).", "r²SCAN single point, 3 runs: from 8 s (22 atoms, 864 k-points) to 3.0 min (88 atoms, 6×6×6 k-mesh) on 16 vCPUs (AMD EPYC), summing to 5.0 min.", "r²SCAN single point, 3 runs: from 18 s (22 atoms, 864 k-points) to 7.1 min (88 atoms, 3×3×3 k-mesh, spin-polarised) on 4 vCPUs, summing to 8.0 min.", "r²SCAN single point (88 atoms, 6×6×6 k-mesh): 9 s on one H100 GPU.", "r²SCAN relaxation in a fixed cell, 3 runs (88 atoms, 3×3×3 k-mesh): from 41 s to 85 s (both of those: 4 steps) on 16 vCPUs (AMD EPYC), summing to 2.9 min.", "r²SCAN relaxation in a fixed cell (88 atoms, 3×3×3 k-mesh, 6 steps): 5 s on one H100 GPU.", "r²SCAN relaxation in a fixed cell, 2 runs (88 atoms, 3×3×3 k-mesh, 6 steps): 1.9 to 2.3 min each on 16 vCPUs (AMD EPYC).", "Together these used 3.8 vCPU-hours and 14 s of an H100.", "Its runs, timed or not, include those on the perfect crystal, but not any shared ones behind its elements' energies and its competing phases."]}}